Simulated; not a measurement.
{"property": "capture of carriers at a defect's level", "host": "silicon", "formula": "Si", "space_group": "Fd-3m", "defect": "C on a site of Si next to an interstitial Cr", "symbol": "C_Si–Cr_i", "level": "(+1/0)", "method": "Every value is calculated by DFT, and not measured, in our plane-wave PAW DFT code. Each is under its method's name: the screened hybrid HSE06; DD-r²SCAN, which is r²SCAN with a share of 1/ε∞ = 0.089 of unscreened exact exchange; the middle-range hybrid HISS; or plain r²SCAN, whose gap is too narrow. The cell has 216 sites, on r²SCAN's lattice, with a shifted 2×2×2 k-mesh and smooth cutoffs centred on 390 eV (HSE06 and HISS) and 480 eV (r²SCAN). Each charge's start came from a search of many sites, shapes and spins in r²SCAN and HSE06, on an earlier build. HSE06 relaxed those starts. To find two states that a downhill path joins, one charge's structure is then given the other charge and relaxed. Each method relaxed both states at those spins, and followed each along the line through the minima, with closed shells kept unpolarised. Lower electronic states were searched for at both minima's structures, and not at the other points. The points take a looser SCF tolerance than the default, which moved a test's energy by under 0.2 meV. Where the carrier leaves its orbital on the defect, the difference of the two curves is extended as a straight line. Levels have Kumagai and Oba's correction (Phys. Rev. B 89, 195205), and count from that method's own band edges. Cross-sections follow Alkauskas, Yan and Van de Walle (Phys. Rev. B 90, 075202), on each method's anharmonic curves. All take HSE06's electron–phonon coupling with the bands within 26 meV of the edge, uncorrected for the cell's charge, and a point charge's Sommerfeld factor at HSE06's harmonic mean mass. That analysis is by our own code. There is no spin–orbit coupling, dispersion term, vibrational entropy or narrowing of the gap by vibrations.", "lab_check": {"result": "This kind missed most of the marks that were set before it was compared with measurements. Only its levels passed. The figures are HSE06's, mostly for Si, Ge and GaN, and no gate oxide or silicon nitride was checked.", "levels": "Passed in HSE06 and DD-r²SCAN, and missed in the other two. 55 of 57 were found, and missed by 0.13 eV on average (10% of the gap), and by up to 0.67. DD-r²SCAN's missed by 0.13, HISS's by 0.18 and r²SCAN's by 0.28. Differences within a host missed by 0.14 eV, which is 90% of their mean size, though those over 0.2 eV had the right sign in 93% of pairs. The only three in oxides (Ga₂O₃ and ZnO) were all about 0.4 eV too shallow (34 to 71% of their depth). HSE06's gaps of GaN and AlN are 8% too narrow, and the other hybrids' 5 to 16% too wide. Oxides' gaps may be further off.", "relaxation_energies": "Missed. 20 were too large by 0.17 eV on average (53% of the measured mean), as an offset and not a factor, and the other hybrids' were larger still. In GaN about 0.07 eV of that comes from how the measured ones are defined. Changes within a host were good to 28%, and those over 0.1 eV had the right sign in 96% of pairs. Ten phonon energies were 37% too low, largely as they leave out the ions beyond the cell.", "light": "Missed. All 16 energies were too low, by 0.45 eV on average (17%; DD-r²SCAN's missed by 12% and HISS's by 11%) and by up to 1.3 in ZnO, though changes over 0.2 eV within a host all had the right sign. Ten widths in GaN were within 11% on average, but their order was unreliable.", "cross_sections": "Missed badly. 30 of 44 got a value. The 16 that release under three times their relaxation energy were off by a median factor of 10, and by up to 10⁵. The other 14 were off by a median factor of about 6,000, and by up to 10¹⁰ or more, nearly all too low, as were all 7 at attractive centres.", "barriers": "Missed. The cross-sections' own had a value for only 11, which missed by 0.02 eV on average, or as much as their size. Of the 16 classical barriers on the curves, 8 were under 0.1 eV, and the rest were 0.12 to 2.3 eV. So a high barrier or a small cross-section here doesn't show that the real capture is slow."}, "known_error": "A random sample, of 69 levels of 25 defects, was repeated in HSE06 in a cell about twice as large, at one k-point. In gaps over 2 eV the levels moved by 0.3% of the gap on average, the relaxation energies by 1.5% of their mean and the barriers by 5% of theirs. In narrower gaps those were 1.3%, 7% and 27%, the last mostly in a few cases. Cross-sections typically moved under twofold, but at worst by over 10⁵ (in Ge). By the later, fuller set of those repeats, about one in nine distances between the minima, and one in seven Huang–Rhys factors, moved by 10% or more. Searching 26 crossings in all coordinates changed their barriers by about 20% of their mean, and lowered 5 by over 0.1 eV. In a small cell, VASP's HSE06 repeated 172 sums of the two relaxation energies to 0.3% of their mean in the wider gaps, and to 0.5% in the narrower. In one more it ended in another electronic state, and was 55% higher. A barrier that rests on an extended curve is rough. Searching 61 defects again, with three times the random moves, found a lower state at 7 of their 183 stable charges (4%).", "definitions": "Q is the mass-weighted distance along the straight line from the higher charge's minimum (x = 0) to the lower's (x = 1). A charge's relaxation energy is its energy at the other's structure above its own minimum. Its phonon energy is from the cell's curvature along Q about that minimum, and its Huang–Rhys factor counts the phonons in its relaxation. A barrier on the curves is the least classical energy at which the two states meet, with the carrier at its band's edge. Tunnelling or a crossing off the line can make a real activation energy far lower, and a repulsive centre's field adds to it. Marcus's is (released − λ)²/4λ, for the mean relaxation energy λ, where the two are within twofold. A capture is inverted if it releases more than the final charge's relaxation energy. Light's energies are vertical ones, between the level and that band's edge. They're given where they lie in the gap and both charges keep the carrier on the defect, and don't show that it glows. A width is at half height, for a Gaussian. It takes one vibration along the line for all those in the cell, and so is narrower than they would give wherever soft and stiff ones both take part. A cross-section is for direct capture by many phonons alone, into one final structure, and is the coefficient over √(3kT/m), with the density-of-states mass. It leaves out capture through excited or hydrogen-like states, other vibrations, Auger capture and light, so a real one can be far larger. The carrier is taken to be in its band, though many oxides trap holes by themselves. A host's atom between the sites, with an empty site beside it, has sometimes just swung aside by about 1 Å, with its bonds whole. A small v is a vacancy.", "notes_with_values_in_HSE06_unless_they_name_another_method": ["Some of these results are doubtful; see the notes after them."], "band_gap_eV": {"HSE06": 1.14, "HISS": 1.42, "r²SCAN": 0.77}, "level_above_valence_band_eV": {"HSE06": 0.48, "HISS": 0.63, "r²SCAN": 0.18}, "distance_between_the_minima_u½Å": {"HSE06": 6.11, "HISS": 6.6, "r²SCAN": 5.51}, "longest_move_of_an_atom_Å": {"HSE06": 0.54, "HISS": 0.57, "r²SCAN": 0.52}, "states": [{"charge": 1, "net_spin_μB": 5, "structure_in_HSE06": "One C lies on a 4-fold site of Si, with 4 Si at 2.00 to 2.11 Å and 1 Cr at 2.22 Å. One Cr lies between the sites, with 1 C at 2.22 Å and 9 Si at 2.46 to 2.80 Å. Those two atoms are 2.22 Å apart.", "relaxation_is_a_rough_one_from_an_extended_curve_in": "r²SCAN", "relaxation_energy_eV": {"HSE06": 0.48, "HISS": 0.47, "r²SCAN": 0.4}, "phonon_energy_meV": {"HSE06": 25, "HISS": 26, "r²SCAN": 23}, "Huang_Rhys_factor": {"HSE06": 19.0, "HISS": 18.0, "r²SCAN": 17.0}}, {"charge": 0, "net_spin_μB": 4, "structure_in_HSE06": "One C lies 0.54 Å from a 4-fold site of Si, with 3 Si at 1.91 to 1.94 Å and 1 Cr at 2.07 Å. One Cr lies between the sites, with 1 C at 2.07 Å and 8 Si at 2.38 to 2.95 Å. Those two atoms are 2.07 Å apart.", "relaxation_is_a_rough_one_from_an_extended_curve_in": "HSE06 and HISS", "relaxation_energy_eV": {"HSE06": 0.85, "HISS": 1.1, "r²SCAN": 0.51}, "phonon_energy_meV": {"HSE06": 19, "HISS": 20, "r²SCAN": 20}, "Huang_Rhys_factor": {"HSE06": 45.0, "HISS": 56.0, "r²SCAN": 26.0}}], "electron_capture": {"reaction": "C_Si–Cr_i(+1) + e⁻ → C_Si–Cr_i(0)", "centre": "attractive", "energy_released_eV": {"HSE06": 0.66, "HISS": 0.79, "r²SCAN": 0.6}, "barrier_rests_on_an_extended_curve_in": "HSE06, HISS and r²SCAN", "barrier_on_the_curves_eV": {"HSE06": 0.03, "HISS": 0.06, "r²SCAN": 0.01}, "Marcus's_barrier_eV": {"HSE06": 0.0, "r²SCAN": 0.01}, "emitted_light_eV": {"r²SCAN": 0.08}, "absorbed_light_that_frees_the_carrier_eV": {"HSE06": 1.14, "HISS": 1.26}, "doubts_on_the_cross_section": "A value over 1.3e-13 cm² passes what s-wave scattering allows at 300 K, so it only shows that the capture is very fast.", "direct_multiphonon_cross_section_at_300_K_cm²": {"HSE06": 6.8e-14, "HISS": 2.2e-14, "r²SCAN": 1.4e-13}, "its_range_among_the_hybrids_in_decades": 0.5, "in_HSE06": {"coupling_eV_per_u½Å": 0.012, "coupling_taken_at": "C_Si–Cr_i(0)", "Sommerfeld_factor_at_300_K": 7.4, "coefficient_at_300_K_cm³_per_s": 1.4e-06, "cross_section_cm²": {"150 K": 6.9e-14, "450 K": 5.4e-14}, "its_activation_energy_near_300_K_eV": -0.01}}, "hole_capture": {"reaction": "C_Si–Cr_i(0) + h⁺ → C_Si–Cr_i(+1)", "centre": "neutral", "energy_released_eV": {"HSE06": 0.48, "HISS": 0.63, "r²SCAN": 0.18}, "barrier_on_the_curves_eV": {"HSE06": 0.0, "HISS": "not found, as the level stops moving", "r²SCAN": 0.07}, "Marcus's_barrier_eV": {"HSE06": 0.01, "r²SCAN": 0.04}, "emitted_light_eV": {"HISS": 0.17}, "its_width_at_0_K_eV": {"HISS": 0.08}, "absorbed_light_that_frees_the_carrier_eV": {"r²SCAN": 0.69}, "no_cross_section": "No usable electron–phonon coupling was obtained."}, "agreement_between_methods": {"the_level_lies": {"in the gap's lower half": "HSE06, HISS and r²SCAN"}, "the_lower_barrier_on_the_curves_is": {"neither, within 0.05 eV or both too high": "HSE06", "the electron's": "r²SCAN"}, "the_electron's_capture_is": {"not inverted": "HSE06 and HISS", "inverted": "r²SCAN"}, "the_hole's_capture_is": {"inverted": "HSE06 and HISS", "not inverted": "r²SCAN"}, "range_of_λ_among_the_hybrids_as_percent_of_its_mean": 17}, "atoms_in_HSE06": {"orbital_that_takes_the_carrier": "By Löwdin's projections at x = 0.4 and one k-point, which can make like atoms differ, it has 23% on Si3 (mostly p), 13% on C1 (mostly p), 12% on Cr1 (mostly d) and 7% on Si7 (mostly p), and 10% on the half of the atoms that is furthest from the defect.", "bonds_and_near_distances_that_change_most_Å_from_+1_to_0": ["Si3–C1 2.104 → 3.166", "Si8–Cr1 2.801 → 3.309", "Si5–Cr1 2.463 → 2.662", "Si6–Cr1 2.463 → 2.661", "Si3–Cr1 2.568 → 2.383", "Si4–C1 2.105 → 1.937"], "columns": "atom | place at x = 0, in Å from the defect's middle | move to x = 1, in Å | moments at x = 0 and 1, in μB", "nearest_atoms": ["Cr1 | -0.64 -0.64 0.64 | 0.13 0.48 -0.13 | 3.61 3.45", "C1 | 0.64 0.64 -0.64 | 0.28 -0.37 -0.28 | 0.08 -0.03", "Si1 | 1.79 1.79 -1.79 | 0.04 -0.10 -0.04 | 0.02 0.01", "Si2 | -0.54 -0.54 -1.92 | 0.14 -0.11 -0.08 | 0.08 0.06", "Si3 | -0.54 1.92 0.54 | -0.33 0.25 0.33 | 0.08 -0.05", "Si4 | 1.92 -0.54 0.54 | 0.08 -0.11 -0.14 | 0.08 0.06", "Si5 | 0.73 -2.09 2.09 | -0.05 0.06 -0.11 | 0.14 0.07", "Si6 | -2.09 -2.09 -0.73 | 0.11 0.06 0.05 | 0.14 0.07", "Si7 | -2.09 0.73 2.09 | -0.12 0.04 0.12 | 0.14 0.05", "Si8 | -0.71 -3.44 0.71 | 0.00 -0.01 0.00 | 0.07 0.03", "Si9 | -0.71 -0.71 3.44 | -0.01 0.03 -0.04 | 0.07 0.04", "Si10 | -3.44 -0.71 0.71 | 0.04 0.03 0.01 | 0.07 0.04"]}, "curves_in_HSE06": {"columns": "x | Q in u½Å | the cell's energy in eV above its own minimum, of C_Si–Cr_i(+1) | of C_Si–Cr_i(0). Brackets mark a point that the curve leaves out, as one charge's electrons are changing their state there or before it, and a dash one that wasn't obtained.", "points": ["-0.54 | -3.32 | 2.673 | –", "-0.46 | -2.80 | 1.541 | –", "-0.35 | -2.15 | 0.706 | (1.286)", "0.00 | 0.00 | 0.000 | (0.613)", "0.20 | 1.22 | 0.060 | (0.578)", "0.40 | 2.44 | 0.149 | 0.442", "0.60 | 3.67 | 0.232 | 0.233", "0.80 | 4.89 | 0.335 | 0.063", "1.00 | 6.11 | 0.476 | 0.000", "1.30 | 7.96 | (0.742) | 0.151", "1.60 | 9.79 | (1.166) | 0.595", "1.93 | 11.78 | – | 1.389", "2.28 | 13.95 | – | 2.576"]}, "host_crystal": {"primitive_cell_Å": ["0.0000 2.7221 -2.7221", "-2.7221 -2.7221 0.0000", "0.0000 2.7221 2.7221"], "supercell_matrix": [[-3, -6, -3], [-3, 0, 3], [-3, 0, -3]], "nearest_image_Å": 16.3, "means_over_directions_in_HSE06": {"optical_permittivity": 11.22, "static_permittivity": 11.2}, "masses_of_one_band_and_valley_in_HSE06": {"electron": {"density_of_states": 0.32, "harmonic_mean": 0.26}, "hole": {"density_of_states": 0.57, "harmonic_mean": 0.22}}}, "notes_on_the_results": {"notes_with_values_in_HSE06_unless_they_name_another_method": ["This C_Si–Cr_i(+1) lies 0.12 eV above the lowest that was found at that charge, and so is metastable. The level between the two charges' lowest states is at 0.59 eV from the valence band's edge.", "In the search for starts this pair at +1 lay above its separated parts at every Fermi level, so there it isn't bound, and would last only while they can't move.", "In HSE06, HISS and r²SCAN the carrier changes its orbital on the defect between the minima. The curves keep to one orbital, so barriers beyond that change are less sure.", "In DD-r²SCAN the calculation didn't finish.", "In HISS the search for lower states of C_Si–Cr_i(0) didn't finish.", "In HISS the level stops moving along the line before it reaches the valence band. An excited state, which an extended curve may follow, or other motions could still take it there, so this doesn't show that holes are captured slowly."]}, "run_times": ["HSE06 relaxation and search for lower electronic states in our DFT code, in which at least one calculation stopped for want of memory (217 atoms): 1,382 s on 32 vCPUs (AMD EPYC).", "HSE06 relaxation and search for lower electronic states in our DFT code, 2 runs (217 atoms): 1,293 to 5,279 s each on 32 vCPUs (Intel Xeon).", "HSE06 relaxation and search for lower electronic states in our DFT code (217 atoms): 99 s on one H100.", "HSE06 in our DFT code: both charges' relaxations, the points of both curves, and the searches for lower electronic states (217 atoms): 34,837 s on 32 vCPUs (Intel Xeon).", "HSE06 relaxation of the perfect supercell, and band edges in the primitive cell, in our DFT code (216 atoms): 16 s on one H200.", "HSE06 electron–phonon couplings with the band edges in our DFT code (217 atoms): 445 s on one H100.", "HISS in our DFT code: both charges' relaxations, the points of both curves, and the searches for lower electronic states, in which at least one calculation stopped for want of memory (217 atoms): 17,688 s on 32 vCPUs (Intel Xeon).", "HISS relaxation of the perfect supercell, and band edges in the primitive cell, in our DFT code (216 atoms): 29 s on one H200.", "r²SCAN in our DFT code: both charges' relaxations, the points of both curves, and the searches for lower electronic states (217 atoms): 8,645 s on 32 vCPUs (AMD EPYC 9755).", "r²SCAN relaxation of the perfect supercell, and band edges in the primitive cell, in our DFT code (216 atoms): 62 s on 32 vCPUs (AMD EPYC)."]}